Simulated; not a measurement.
{"formula": "RbLiCdO2", "space_group": "C2/m", "property": "effective masses", "method": {"name": "r²SCAN without spin–orbit coupling or phonons, as the bare bands' conductivity masses, averaged over each edge's carriers at 300 K", "program": "The DFT code and BoltzTraP2 26.3.1", "known_error": "In our tests against HSE06 with spin–orbit coupling, r²SCAN's mean masses were 8% off for the electrons of 12 semiconductors and 13% off for the holes of nine, which were mostly too light."}, "notes": ["A carrier's mass is the harmonic mean over directions.", "The distance to the next band is the least at one k-point, among the states within 0.1 eV of the edge.", "Coordinates of k are in the reciprocal axes of the conventional cell.", "The remaining notes are on the crystal's structure and ground state.", "The gap of an oxide of Zn, Cd, In or tetravalent Sn in r²SCAN is often half the real one."], "structure": {"cell": {"a": 11.486, "b": 3.614, "c": 7.964, "beta": 100.87}, "sites": [["Rb", "4i", 0.1662, 0, 0.1496], ["Li", "4i", 0.1886, 0, 0.5481], ["Cd", "4i", 0.4544, 0, 0.3159], ["O", "4i", 0.1352, 0, 0.7894], ["O", "4i", 0.3604, 0, 0.5557]], "relaxed_in": "r²SCAN", "starting_structure": "a calculated one from the Alexandria database"}, "values": {"electron_mass_mₑ": 0.39, "electron_masses_by_direction_mₑ": {"along b": 0.32, "at 15° from the normal to the bc plane": 0.37, "at 15° from c": 0.52}, "electron_density_of_states_mass_mₑ": 0.38, "effective_density_of_conduction_states_at_300_K_per_cm3": 6e+18, "conduction_bottom_at": "Γ", "distance_to_the_next_conduction_band_eV": 1.91, "hole_mass_mₑ": 2.5, "hole_masses_by_direction_mₑ": {"along b": 1.1, "at 4° from a": 4.9, "at 4° from the normal to the ab plane": 12}, "hole_density_of_states_mass_mₑ": 3.5, "effective_density_of_valence_states_at_300_K_per_cm3": 1.7e+20, "valence_top_at": "zone-boundary point k = (0, 0, 0.5)", "distance_to_the_next_valence_band_eV": 0.01}, "ground_state": {"method": "r²SCAN", "program": "dft", "energy_above_hull_meV_per_atom": 0, "magnetic_order": "none"}, "run_times": {"this_property": ["r²SCAN single point with band energies (10 atoms, 60 k-points, bands at 112 k-points): 14 s on 4 vCPUs (Intel Xeon).", "r²SCAN single point with band energies, 4 runs (10 atoms, 60 k-points): from 5 s (bands at 264 k-points) to 7 s (bands at 167 k-points) on 16 vCPUs (AMD EPYC), summing to 23 s.", "BoltzTraP2, band interpolation and Boltzmann transport (10 atoms, 6 bands, 511 irreducible k-points): 13 s on 4 vCPUs (Intel Xeon).", "Together these used 7.9 vCPU-minutes."]}}